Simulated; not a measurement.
{"formula": "ScWN3", "space_group": "R3c", "property": "effective masses", "method": {"name": "r²SCAN without spin–orbit coupling or phonons, as the bare bands' conductivity masses, averaged over each edge's carriers at 300 K", "program": "The DFT code and BoltzTraP2 26.3.1", "known_error": "In our tests against HSE06 with spin–orbit coupling, r²SCAN's mean masses were 8% off for the electrons of 12 semiconductors and 13% off for the holes of nine, which were mostly too light."}, "notes": ["A carrier's mass is the harmonic mean over directions.", "The distance to the next band is the least at one k-point, among the states within 0.1 eV of the edge.", "Spin–orbit coupling on its heavy atoms can change the masses markedly.", "Coordinates of k are in the reciprocal axes of the conventional cell.", "The remaining notes are on the crystal's structure and ground state.", "The gap in r²SCAN is typically 20 to 30% too narrow, by our tests.", "With spin–orbit coupling a gap in r²SCAN is usually too narrow, so it needn't be nearer the real one than the gap without."], "structure": {"cell": {"a": 5.318, "c": 14.16}, "sites": [["Sc", "6a", 0, 0, 0], ["W", "6a", 0, 0, 0.2207], ["N", "18b", 0.0545, 0.3402, 0.2782]], "relaxed_in": "r²SCAN", "starting_structure": "a calculated one from the Alexandria database"}, "values": {"electron_mass_mₑ": 0.67, "electron_masses_by_direction_mₑ": {"in the ab plane": 0.59, "along c": 0.93}, "electron_density_of_states_mass_mₑ": 2.5, "effective_density_of_conduction_states_at_300_K_per_cm3": 9.8e+19, "conduction_bottom_at": "near k = (0.31, 0.31, 0.01)", "distance_to_the_next_conduction_band_eV": 0.13, "hole_mass_mₑ": 1.8, "hole_masses_by_direction_mₑ": {"in the ab plane": 1.9, "along c": 1.7}, "hole_density_of_states_mass_mₑ": 9.8, "effective_density_of_valence_states_at_300_K_per_cm3": 7.7e+20, "valence_top_at": "near k = (0.38, 0, 0.29)", "distance_to_the_next_valence_band_eV": 0.0}, "ground_state": {"method": "r²SCAN", "program": "dft", "energy_above_hull_meV_per_atom": 49, "magnetic_order": "none"}, "run_times": {"this_property": ["r²SCAN single point with band energies, 3 runs (10 atoms, 108 k-points): from 5 s (bands at 55 k-points) to 15 s (bands at 171 k-points) on 4 vCPUs (AMD EPYC), summing to 26 s.", "r²SCAN single point with band energies, 4 runs (10 atoms, 108 k-points): from 8 s (bands at 262 k-points) to 12 s (bands at 283 k-points) on 16 vCPUs (AMD EPYC), summing to 38 s.", "BoltzTraP2, band interpolation and Boltzmann transport (10 atoms, 5 bands, 735 irreducible k-points): 31 s on 4 vCPUs (AMD EPYC).", "Together these used 14 vCPU-minutes."]}}